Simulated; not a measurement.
{"formula": "W3Te4Se2", "space_group": "P-6m2", "property": "refractive index and optical absorption", "method": {"name": "r²SCAN+rVV10 by independent particles, moved to HSE06's gap, without excitons, local fields, phonons or spin–orbit coupling", "program": "dft", "known_error": "In our test on PbTe, whose gap spin–orbit coupling nearly closes, this method falsely made it a solar cell of 28% efficiency."}, "notes": ["Local fields would lower the index and the absorption most for light polarised perpendicular to its layers. In our tests on four layered semiconductors, that index less the one within the layers was 0.2 to 0.6 too high, so a large birefringence may be half the real one, and a small one many times too small or of the wrong sign. If p, d or f levels of W and Te form a band edge, spin–orbit coupling mixes them, which can brighten a weak or forbidden transition, though not one that parity forbids, and can shrink the spread between polarisations.", "The remaining notes are on the crystal's structure and ground state.", "The ground state's two gaps alone don't show whether spin–orbit coupling has inverted the bands.", "With spin–orbit coupling a gap in r²SCAN+rVV10 is usually too narrow, unless the bands are inverted, so it needn't be nearer the real one than the gap without."], "caution": "Some of these results are doubtful; see the notes after them.", "structure": {"cell": {"a": 3.451, "c": 21.527}, "sites": [["W", "1a", 0, 0, 0], ["W", "2h", "1/3", "2/3", 0.3166], ["Te", "2g", 0, 0, 0.2314], ["Te", "2g", 0, 0, 0.4018], ["Se", "2h", "1/3", "2/3", 0.075]], "relaxed_in": "r²SCAN+rVV10", "starting_structure": "a calculated one from the Alexandria database"}, "values": {"refractive_index_at_long_wavelengths": 3.65, "electronic_permittivity": 13.3, "refractive_index_at_589_nm": 4.33, "refractive_index_at_589_nm_by_polarisation": {"across c": 4.71, "along c": 3.54}, "birefringence_at_long_wavelengths": 0.805, "birefringence_at_589_nm": 1.168, "abbe_number": null, "onset_of_direct_absorption_at_1_per_μm_eV": 1.47, "onset_above_band_gap_eV": 0.75, "onset_of_direct_absorption_at_10_per_μm_eV": 1.79, "direct_absorption_at_589_nm_per_μm": 21, "efficiency_of_an_ideal_solar_cell_0.5_μm_thick_by_direct_absorption_percent": 12.4}, "ground_state": {"method": "r²SCAN+rVV10", "program": "dft", "energy_above_hull_meV_per_atom": 62, "magnetic_order": "none"}, "notes_on_the_results": {"notes": ["Spin–orbit coupling takes much of HSE06's gap, so this spectrum, which lacks it, may be far from the real one.", "Every transition is moved up by 0.25 eV, which makes the least direct gap 0.71 eV, as in HSE06. That is also its band gap.", "The transition across r²SCAN+rVV10's least direct gap, at H, is weak: its Kane energy 2|p|²/m is 0.02 eV, as a mean over polarisations (0.03 across c and 0.00 along c). The first transition at that point whose mean Kane energy is 1 eV or more lies 0.77 eV higher.", "Direct absorption that is under 1 per μm, but can still matter in a thick piece, begins at the least direct gap of 0.71 eV.", "Some polarisation reaches 1 per μm at 1.46 eV, and at 1.99 eV all of them do, a spread of 0.53 eV. By axis, it is first reached at 1.46 eV across c and 1.99 eV along c.", "Up to 8 eV, the mean ε₂, smoothed by 0.1 eV, has peaks of 15 at 2.7 eV and 16 at 4.8 eV.", "Light of 589 nm lies above the direct gap, so the index there is the real part of a complex one, which we haven't tested and which can change fast with the wavelength. The mean index doesn't rise from 656 nm to 486, where it is 4.50 and 4.30, so it has no Abbe number.", "Sunlight (AM1.5G) offers 60.0 mA/cm² above the band gap of 0.71 eV, of which a film 500 nm thick on a mirror, with no reflection at its front, absorbs 32.1. With only the radiative loss of a perfect absorber with that gap, a film's efficiency would be 12.4%.", "Spin–orbit coupling, which is left out, narrows the least direct gap by 0.35 eV, and may move the onsets by as much. A solar cell's efficiency could be far from this one.", "The onsets share the error of HSE06's gap. In our tests on 27 semiconductors to which it gave under 1 eV, HSE06 missed the measured gap by 0.2 eV on average.", "The remaining notes are on the crystal's structure and ground state.", "In r²SCAN+rVV10, a gap as narrow as this crystal's is often half the real one, or less."]}, "run_times": {"this_property": ["HSE06 single point with band energies (9 atoms, 128 k-points, bands at 3 k-points): 51 s on 16 vCPUs (AMD EPYC).", "HSE06 single point (9 atoms, 128 k-points): 32 s on 16 vCPUs (AMD EPYC).", "r²SCAN+rVV10 single point with independent-particle optics, 2 runs (9 atoms, 200 k-points): 37 s (1 k-point for the optics, 27 empty bands) and 9.3 min (57 empty bands, k·p interpolation between the k-points) on 4 vCPUs (AMD EPYC).", "Together these used 62 vCPU-minutes."]}}